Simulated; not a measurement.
{"material": "amorphous SiO₂/largely crystalline HfO₂ with an oxide layer of 75% Sm and 25% Al", "family": "dipole layers between amorphous silica and largely crystalline hafnia", "design": {"dopant": "Sm", "codopant": "Al", "share": 25}, "added_cations_1e14_per_cm2": {"Al": 1.81, "Sm": 5.44}, "method": "Learned potentials made this structure. NEP89 quenched the two films, and PET-MAD relaxed them, and then, with every mass set to 25 u, melted the middle of the stack at 5000 K, held it at 3200 K for 4.5 ps, cooled it to 1400 K in 9 ps and then to 100 K, and relaxed it. r²SCAN in our DFT code at 500 eV (PAW, Γ point, dipole correction) then relaxed it for up to 12 steps, towards 0.12 eV/Å. Atoms tagged 0 stayed where the potentials put them, and those tagged 2 moved as one body. The undoped stacks' and crystalline oxides' values were calculated beforehand in our DFT code, with the same PAW files. A threshold shift is the vacuum step of a blank, which is the same stack with a layer of HfO₂, less this stack's. The learned potential is poor for open 4f shells, so it melted Y in place of Sm, and only the DFT relaxation tells the two apart. There Sm is trivalent, with its 4f electrons held in the core, so their levels are left out of the gap.", "check_against_measurements": "This method missed its check: for six elements, differences between mean shifts were 0.32 V off, where 0.25 was allowed and predicting no change gives 0.44. That supports a large change's direction, and not its size. The other quantities are unchecked. Measured with Al alone, in other stacks: +40 mV for each 10¹⁴/cm² (Suarez-Segovia et al., IEEE Electron Device Letters), and +0.12 V for 0.56 nm of its oxide (Zheng et al., IEEE Transactions on Electron Devices, 2022). No measured shift was compared for Sm.", "limits": "There is no silicon channel, gate metal or fixed charge, and the layer was put at the interface by hand. The potentials have no explicit long-range electrostatics. PET-MAD's energies favour large dipoles more than r²SCAN's do, so it probably exaggerates differences between layers. The slab's free faces can set its gap. The melt's height is fixed by an assumed volume for each oxide, which the added thickness mostly repeats.", "note": "This is one small glass. Its step scatters from glass to glass by 0.6 to 1.2 V, depending on the layer, so only the mean of many is a prediction. A state's shares are as our DFT code divides it among the atoms, and another division would give other shares.", "caution": "Some of these results are doubtful; see the notes after them.", "zero_of_the_shifts": "The blank only adds HfO₂ to HfO₂, which should shift nothing, yet its vacuum step lies 0.26 ± 0.05 V from that of the stack with no layer, for an unknown cause. So the zero of these shifts is unsure by about that much, and those from the blank were mostly more negative than the measured ones.", "threshold_shift_of_all_cells_V": {"mean": -0.41, "standard_error": 0.08, "cells": 128, "mean_from_the_stack_with_no_layer": -0.145}, "r2SCAN": {"vacuum_step_hafnia_less_silica_eV": -0.822, "slab_gap_eV": 4.593, "highest_filled_state_shares": {"Si": 0.0, "O": 0.95, "Hf": 0.04, "Al": 0.0, "Sm": 0.0}, "lowest_empty_state_shares": {"Si": 0.02, "O": 0.47, "Hf": 0.44, "Al": 0.01, "Sm": 0.07}, "threshold_shift_V": -1.153, "largest_force_left_eV_per_angstrom": 0.06, "dopants": {"Al": {"effective_coordination_number": 3.8, "oxygen_bond_angstrom": 1.769, "share_of_its_oxygens_on_Si": 0.75, "share_of_its_oxygens_on_Hf": 0.25}, "Sm": {"effective_coordination_number": 5.39, "oxygen_bond_angstrom": 2.311, "share_of_its_oxygens_on_Si": 0.5, "share_of_its_oxygens_on_Hf": 0.5}}, "Si_O_Si_bridges": 43, "oxygens_on_one_Si": 11, "O_O_bonds": 0}, "structure_from_the_learned_potentials": {"cell_angstrom": [10.5, 10.5, 29.0], "elements": "Si Si O O O Si O Si Si O O Si O O Si O O O O O O Si O O Si Si Si Si O O O Si O O O O Si O Si O O O O O Si O O O Si O O Si O Si O O Si O O O Si O Si O O O O O Si O Si O O O O Hf O Hf O Hf O O Hf O Hf Hf O O Hf O O O Hf O Hf O Hf O O O Hf O Hf O Hf Hf O Hf O O O O O O O O O O O O Hf O O O O Hf Hf O O Hf O O O Hf Hf Hf O Hf O O Hf O O O O O Al O Sm Al O O Sm Sm O O Sm O O Sm Sm O O O", "tags": "01101100010001111011011010111101100111011111110010010011101000001100010021211111222212222112121221111122111221211121212122121212122221222111221111111111111111111111", "positions_angstrom": [[5.265, 9.789, 6.268], [7.513, 5.841, 9.325], [0.42, 7.707, 14.547], [4.364, 3.748, 6.672], [8.595, 5.328, 10.439], [0.24, 4.017, 12.979], [2.082, 4.79, 7.323], [4.171, 7.804, 8.281], [0.012, 1.104, 6.994], [1.161, 9.072, 10.452], [4.382, 6.175, 8.0], [0.307, 8.926, 6.003], [2.952, 1.602, 7.478], [5.74, 1.939, 19.898], [10.275, 8.55, 11.092], [9.286, 2.874, 10.748], [8.424, 1.866, 15.219], [5.263, 8.869, 7.645], [8.194, 1.11, 12.441], [9.594, 9.569, 12.152], [6.665, 4.502, 8.793], [3.785, 7.985, 12.797], [1.786, 2.92, 9.226], [0.81, 10.486, 6.106], [4.262, 2.79, 15.413], [8.231, 9.89, 6.24], [0.936, 6.861, 13.28], [6.355, 7.812, 11.418], [0.974, 2.801, 13.65], [5.22, 1.302, 12.3], [0.596, 0.721, 8.493], [8.196, 2.747, 11.988], [9.11, 3.679, 13.091], [3.448, 6.298, 5.632], [4.139, 8.991, 5.342], [7.279, 7.431, 12.654], [2.733, 9.428, 10.503], [6.823, 3.336, 12.836], [2.056, 1.378, 8.811], [3.185, 9.337, 12.065], [9.301, 8.242, 9.844], [10.268, 0.054, 14.46], [6.586, 6.964, 10.02], [4.373, 3.315, 13.806], [9.875, 4.328, 10.328], [4.528, 8.362, 14.174], [1.498, 8.148, 5.212], [10.365, 4.466, 8.799], [8.981, 10.41, 13.405], [6.758, 9.815, 5.581], [2.825, 8.132, 7.423], [6.007, 3.276, 9.751], [8.307, 6.558, 8.092], [2.994, 7.885, 5.815], [3.702, 8.365, 9.727], [2.846, 0.437, 9.878], [5.236, 2.902, 12.493], [8.932, 0.849, 6.631], [0.125, 7.213, 11.94], [9.318, 9.075, 5.314], [3.603, 5.219, 6.892], [0.397, 2.699, 6.884], [4.455, 2.186, 7.279], [5.073, 0.924, 6.442], [5.031, 3.684, 11.025], [0.529, 4.552, 11.46], [5.297, 2.321, 8.678], [10.45, 8.149, 7.421], [1.056, 3.74, 7.993], [4.847, 7.295, 11.824], [9.045, 8.014, 8.251], [8.076, 9.159, 7.673], [2.165, 5.737, 23.728], [2.134, 7.195, 19.861], [9.161, 5.737, 23.725], [9.133, 8.648, 18.441], [0.49, 4.75, 18.077], [3.879, 6.068, 19.629], [0.497, 5.387, 13.882], [7.461, 0.852, 19.682], [9.154, 2.927, 23.784], [2.16, 0.486, 23.734], [0.412, 1.778, 23.362], [0.416, 0.525, 21.779], [9.205, 3.48, 18.328], [9.168, 9.616, 22.265], [9.166, 0.488, 23.736], [0.411, 3.251, 21.976], [3.913, 7.026, 23.361], [7.396, 2.173, 17.927], [5.632, 7.138, 19.884], [5.663, 8.176, 23.788], [7.407, 6.056, 19.654], [5.658, 0.486, 23.721], [2.101, 8.683, 18.395], [7.421, 0.519, 21.778], [2.164, 4.364, 22.257], [7.468, 4.697, 18.13], [2.168, 4.62, 20.066], [2.187, 9.901, 20.081], [5.682, 3.437, 18.405], [5.853, 9.088, 16.359], [9.158, 4.362, 22.259], [7.399, 5.773, 21.778], [0.456, 6.022, 19.66], [3.95, 0.81, 19.647], [4.036, 2.205, 18.161], [5.656, 4.366, 22.261], [2.165, 2.929, 23.785], [8.019, 6.07, 15.276], [2.163, 8.179, 23.786], [0.33, 9.926, 18.259], [7.385, 7.492, 18.146], [0.439, 2.182, 17.816], [7.418, 8.497, 21.976], [9.206, 1.964, 19.757], [5.658, 5.734, 23.739], [9.113, 9.918, 20.15], [3.901, 0.517, 21.773], [9.49, 3.976, 16.223], [5.664, 9.608, 22.257], [5.656, 2.927, 23.785], [3.878, 7.537, 18.054], [3.914, 8.493, 21.968], [4.784, 1.21, 15.43], [3.908, 1.777, 23.354], [2.303, 3.372, 18.256], [3.91, 3.241, 21.96], [5.691, 4.636, 20.089], [7.412, 7.026, 23.362], [0.416, 8.497, 21.966], [0.418, 5.774, 21.773], [7.406, 3.247, 21.966], [0.42, 0.832, 19.643], [0.416, 7.03, 23.356], [2.165, 9.615, 22.259], [3.917, 5.77, 21.777], [5.65, 8.608, 18.413], [7.494, 10.062, 18.128], [5.649, 9.888, 20.053], [7.409, 1.78, 23.357], [9.168, 8.177, 23.788], [3.929, 4.709, 18.156], [9.21, 4.622, 20.065], [2.523, 6.981, 13.068], [7.015, 2.184, 10.569], [6.564, 0.58, 11.484], [2.152, 1.936, 19.746], [7.591, 3.951, 15.061], [0.216, 9.152, 15.528], [6.439, 9.427, 11.106], [7.73, 9.846, 14.241], [7.008, 0.622, 16.172], [3.875, 9.77, 15.742], [0.409, 7.358, 17.977], [9.196, 7.147, 19.865], [0.133, 2.154, 15.529], [9.271, 8.56, 16.35], [5.572, 3.516, 16.156], [6.929, 7.86, 14.723], [10.007, 6.172, 16.115], [2.764, 3.019, 16.06], [1.816, 9.28, 16.256], [3.859, 10.015, 18.057]]}, "structure_after_r2SCAN": {"cell_angstrom": [10.5, 10.5, 29.0], "elements": "Si Si O O O Si O Si Si O O Si O O Si O O O O O O Si O O Si Si Si Si O O O Si O O O O Si O Si O O O O O Si O O O Si O O Si O Si O O Si O O O Si O Si O O O O O Si O Si O O O O Hf O Hf O Hf O O Hf O Hf Hf O O Hf O O O Hf O Hf O Hf O O O Hf O Hf O Hf Hf O Hf O O O O O O O O O O O O Hf O O O O Hf Hf O O Hf O O O Hf Hf Hf O Hf O O Hf O O O O O Al O Sm Al O O Sm Sm O O Sm O O Sm Sm O O O", "tags": "01101100010001111011011010111101100111011111110010010011101000001100010021211111222212222112121221111122111221211121212122121212122221222111221111111111111111111111", "positions_angstrom": [[5.265, 9.789, 6.268], [7.51, 5.843, 9.306], [0.77, 7.791, 14.446], [4.364, 3.748, 6.672], [8.576, 5.333, 10.436], [0.353, 4.072, 12.878], [2.082, 4.79, 7.323], [4.171, 7.804, 8.281], [0.012, 1.104, 6.994], [1.196, 9.099, 10.445], [4.382, 6.175, 8.0], [0.307, 8.926, 6.003], [2.952, 1.602, 7.478], [5.937, 2.202, 19.708], [10.295, 8.597, 11.065], [9.348, 2.894, 10.684], [8.695, 1.881, 14.973], [5.263, 8.869, 7.645], [8.255, 1.185, 12.35], [9.622, 9.665, 12.058], [6.665, 4.502, 8.793], [3.883, 7.936, 12.694], [1.793, 2.921, 9.219], [0.81, 10.486, 6.106], [4.355, 3.004, 15.301], [8.231, 9.89, 6.24], [1.078, 6.882, 13.157], [6.457, 7.9, 11.309], [1.141, 2.852, 13.46], [5.314, 1.376, 12.292], [0.596, 0.721, 8.493], [8.273, 2.808, 11.926], [9.224, 3.744, 12.993], [3.448, 6.298, 5.632], [4.139, 8.991, 5.342], [7.44, 7.538, 12.496], [2.763, 9.449, 10.5], [6.91, 3.422, 12.739], [2.056, 1.378, 8.811], [3.26, 9.335, 12.055], [9.325, 8.251, 9.827], [10.446, 0.1, 14.271], [6.613, 7.026, 9.921], [4.448, 3.504, 13.696], [9.882, 4.372, 10.309], [4.596, 8.254, 14.096], [1.498, 8.148, 5.212], [10.365, 4.466, 8.799], [9.08, 10.542, 13.328], [6.758, 9.815, 5.581], [2.825, 8.132, 7.423], [6.029, 3.282, 9.719], [8.307, 6.558, 8.092], [2.994, 7.885, 5.815], [3.705, 8.371, 9.718], [2.866, 0.458, 9.88], [5.311, 2.985, 12.432], [8.932, 0.849, 6.631], [0.138, 7.267, 11.92], [9.318, 9.075, 5.314], [3.603, 5.219, 6.892], [0.397, 2.699, 6.884], [4.455, 2.186, 7.279], [5.073, 0.924, 6.442], [5.062, 3.729, 10.971], [0.584, 4.635, 11.365], [5.297, 2.321, 8.678], [10.45, 8.149, 7.421], [1.056, 3.74, 7.993], [4.979, 7.327, 11.724], [9.045, 8.014, 8.251], [8.076, 9.159, 7.673], [2.36, 6.02, 23.547], [2.326, 7.471, 19.722], [9.356, 6.02, 23.544], [9.312, 8.888, 18.262], [0.671, 5.008, 17.918], [4.061, 6.339, 19.455], [0.625, 5.43, 13.791], [7.645, 1.093, 19.51], [9.349, 3.21, 23.603], [2.355, 0.769, 23.553], [0.607, 2.061, 23.181], [0.611, 0.808, 21.598], [9.388, 3.691, 18.201], [9.363, 9.899, 22.084], [9.361, 0.771, 23.555], [0.606, 3.534, 21.795], [4.108, 7.309, 23.18], [7.602, 2.426, 17.731], [5.813, 7.402, 19.712], [5.858, 8.459, 23.607], [7.59, 6.305, 19.462], [5.854, 0.769, 23.54], [2.28, 8.947, 18.251], [7.616, 0.802, 21.597], [2.359, 4.647, 22.076], [7.664, 4.939, 17.931], [2.354, 4.898, 19.894], [2.36, 10.178, 19.902], [5.855, 3.692, 18.244], [5.969, 9.259, 16.21], [9.353, 4.645, 22.078], [7.594, 6.056, 21.597], [0.646, 6.297, 19.501], [4.136, 1.064, 19.471], [4.207, 2.462, 18.003], [5.851, 4.649, 22.08], [2.36, 3.212, 23.604], [8.278, 6.147, 15.127], [2.358, 8.462, 23.605], [0.481, 10.202, 18.081], [7.552, 7.722, 17.956], [0.656, 2.438, 17.788], [7.612, 8.78, 21.795], [9.37, 2.212, 19.628], [5.853, 6.017, 23.558], [9.296, 10.172, 19.968], [4.096, 0.8, 21.592], [9.715, 4.008, 16.114], [5.859, 9.891, 22.076], [5.851, 3.21, 23.604], [4.035, 7.785, 17.886], [4.109, 8.776, 21.787], [4.879, 1.442, 15.273], [4.103, 2.06, 23.173], [2.481, 3.622, 18.16], [4.105, 3.524, 21.779], [5.888, 4.908, 19.905], [7.607, 7.309, 23.181], [0.611, 8.78, 21.785], [0.612, 6.057, 21.592], [7.601, 3.53, 21.785], [0.61, 1.089, 19.486], [0.611, 7.313, 23.175], [2.36, 9.898, 22.078], [4.112, 6.053, 21.596], [5.815, 8.856, 18.257], [7.66, 10.277, 17.969], [5.838, 10.159, 19.879], [7.604, 2.063, 23.176], [9.363, 8.46, 23.607], [4.112, 4.969, 17.994], [9.396, 4.893, 19.891], [2.643, 6.886, 12.809], [7.06, 2.219, 10.499], [6.636, 0.648, 11.432], [2.364, 2.2, 19.642], [7.758, 4.038, 14.99], [0.386, 9.247, 15.345], [6.468, 9.513, 10.994], [7.824, 9.952, 14.13], [7.108, 0.808, 15.999], [3.979, 9.926, 15.471], [0.62, 7.63, 17.85], [9.372, 7.408, 19.68], [0.429, 2.166, 15.447], [9.444, 8.692, 16.167], [5.656, 3.737, 16.029], [7.067, 7.905, 14.646], [10.275, 6.267, 16.021], [2.861, 3.229, 15.938], [1.92, 9.542, 16.131], [4.031, 10.266, 17.882]]}, "notes_on_the_results": {"known_limit": "Where our DFT code holds a lanthanide's 4f shell in the core, it uses pslibrary's PAW files with an added f projector. That projector was set by agreement with VASP, so a repeat in VASP isn't wholly independent. "}, "run_times": ["melt and quench of 2 cells with the learned potential PET-MAD, 64 runs (164 atoms): 2,030 to 4,439 s each on 4 vCPUs (AMD EPYC, Intel Xeon).", "r²SCAN relaxation in our DFT code, 128 runs (164 atoms): 111 to 1,265 s each on 16 vCPUs (AMD EPYC, Intel Xeon).", "HSE06 single point in our DFT code, 4 runs (164 atoms): 467 to 897 s each on 16 vCPUs (AMD EPYC, Intel Xeon)."]}